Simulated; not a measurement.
{"formula": "CuScS2", "space_group": "P3m1", "property": "self-trapping of a carrier as a small polaron", "of": {"carrier": "hole"}, "method": {"name": "r²SCAN supercell at one k-point, searched from several distortions in PBEsol, with the carrier's self-interaction avoided by taking its energy from an orbital of the distorted, neutral cell and its forces from a run with a twentieth of it", "program": "VASP 6.6.1, with our DFT code for the permittivities", "known_error": "In 34 cases in oxides and halides, of which only three were free holes, it agreed with measurement on whether a carrier traps itself."}, "notes": ["A starting distortion around a single atom was calculated for Cu and S, and for no other element.", "The remaining notes are on the crystal's structure and ground state.", "r²SCAN puts Cu's and Ag's filled d levels too high, so such a compound's gap is typically 0.6 to 1.1 eV too narrow, and can close."], "values": {"trapping_energy_eV": 0.0}, "structure": {"cell": {"a": 3.735, "c": 5.997}, "sites": [["Cu", "1a", 0, 0, 0], ["Sc", "1b", "1/3", "2/3", 0.3989], ["S", "1a", 0, 0, 0.6232], ["S", "1c", "2/3", "1/3", 0.1401]], "relaxed_in": "r²SCAN", "starting_structure": "a measured one from the Crystallography Open Database"}, "ground_state": {"method": "r²SCAN", "program": "our DFT code", "energy_above_hull_meV_per_atom": 0, "magnetic_order": "none"}, "notes_on_the_results": {"notes": ["The supercell has 48 atoms, and its images lie 9.6 Å apart. In that cell, at one mean-value k-point, away from Γ, VASP relaxed seven starting distortions with PBEsol, in which none bound the hole, and then the likeliest of them with r²SCAN. In r²SCAN, at that k-point, the undistorted cell's highest filled orbital is 57% on Cu and 39% on S, counting only what lies within spheres about the atoms.", "No self-trapped hole was found. From the likeliest starting structure it spread too far to count as localised in both functionals, even when the forces that it exerts on the atoms were artificially increased. So the trapping energy is given as 0. A large polaron, wider than the cell, isn't ruled out."]}, "run_times": {"this_property": ["Our DFT code, r²SCAN single point (4 atoms, 144 k-points): 5 s on 4 vCPUs (AMD EPYC).", "Our DFT code, r²SCAN DFPT Γ-point phonons, permittivity and Born charges with their ground state (4 atoms, 243 k-points, further k-points of its own for the field's response): 38 s on 4 vCPUs (AMD EPYC)."]}}